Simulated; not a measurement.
{"formula": "GdMgCu", "space_group": "P-62m", "property": "plasma frequency and Fermi velocity", "method": {"name": "r²SCAN", "program": "The DFT code and BoltzTraP2 26.3.1", "known_error": "In our tests on 28 metals, its plasma frequencies missed the measured ones by 13% in the median and were mostly too high, most of all in the magnets Fe and FeSn, at 1.7 and 2.6 times the measured."}, "notes": ["BoltzTraP2 interpolated the bands from 252 irreducible k-points. The sums over the Fermi surface are at 300 K, without spin–orbit coupling. The plasma frequency is Drude's, unscreened. All electrons are taken to have one mean free path λ, which isn't calculated. Correlations that make electrons heavier are left out.", "These are the figures of the magnetic order that is given, and can change much with that order.", "The remaining notes are on the crystal's structure and ground state.", "r²SCAN can choose the wrong magnetic order in a metal."], "structure": {"cell": {"a": 7.402, "c": 4.114}, "sites": [["Gd", "3f", 0.4101, 0, 0], ["Mg", "3g", 0.7579, 0, 0.5], ["Cu", "1a", 0, 0, 0], ["Cu", "2d", "1/3", "2/3", 0.5]], "relaxed_in": "r²SCAN", "starting_structure": "a calculated one from the Open Quantum Materials Database"}, "values": {"plasma_frequency_eV": 3.13, "rms_fermi_velocity_1e5_m_per_s": 3.28, "resistivity_times_mean_free_path_1e-16_ohm_m2": 18.0, "lowest_plasma_frequency_eV": 2.39, "highest_plasma_frequency_eV": 4.24, "resistivity_times_mean_free_path_along_best_axis_1e-16_ohm_m2": 10.5, "resistivity_times_mean_free_path_along_worst_axis_1e-16_ohm_m2": 27.9, "spin_polarisation_of_current_percent": -10}, "ground_state": {"method": "r²SCAN", "program": "dft", "energy_above_hull_meV_per_atom": 4, "magnetic_order": "ferromagnetic"}, "notes_on_the_results": {"notes": ["The plasma frequency is 2.39 eV in the ab plane and 4.24 along c, with a root mean square of 3.13.", "The resistivity times λ is 27.9 × 10⁻¹⁶ Ω m² in the ab plane and 10.5 along c, with a harmonic mean of 18.0.", "The mean plasma frequency is 2.10 eV for the majority spin and 2.32 eV for the minority spin, which add in squares. In these sums the two spins have 0.39 and 0.37 states per eV and atom, with root-mean-square velocities of 3.07 and 3.49 × 10⁵ m/s. With one relaxation time, the current's spin polarisation is 10%, in favour of the minority spin."]}, "run_times": {"this_property": ["r²SCAN single point with band energies, 5 runs (9 atoms, 576 k-points, spin-polarised): from 33 s (bands at 48 k-points) to 2.3 min (bands at 320 k-points) on 16 vCPUs (Intel Xeon), summing to 6.2 min.", "BoltzTraP2, band interpolation and Boltzmann transport, 3 runs (9 atoms, 13 bands): from 5 s (48 irreducible k-points) to 8 s (108 irreducible k-points) on 4 vCPUs (AMD EPYC), summing to 19 s.", "Together these used 1.7 vCPU-hours."]}}